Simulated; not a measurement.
{"formula": "TaNiPt", "space_group": "Ama2", "property": "electric field gradients and quadrupole couplings", "method": {"name": "r²SCAN", "program": "our DFT code", "known_error": "These runs use's own PAW data, which differ from the ground state's."}, "notes": ["The gradients are for atoms at rest. Vzz is the tensor's principal value of largest size. A coupling is the size of eQVzz/h, for the isotope's tabulated quadrupole moment Q (Stone, IAEA, INDC(NDS)-0833, 2021).", "Spin–orbit coupling is left out, which can move the gradients at and beside Ta and Pt. In our tests it moved some heavy elements' by next to nothing, and Bi's in Bi₂Se₃ by over half.", "We haven't compared a gradient at Pt with measurement, so the known error doesn't cover it."], "caution": "Some of these results are doubtful; see the notes after them.", "structure": {"cell": {"a": 4.609, "b": 4.641, "c": 8.179}, "sites": [["Ta", "4b", 0.25, 0.2356, 0], ["Ni", "4b", 0.25, 0.224, 0.3433], ["Pt", "4b", 0.25, 0.2242, 0.6712]], "relaxed_in": "r²SCAN", "starting_structure": "a calculated one from the Open Quantum Materials Database"}, "values": {"sites": {"Ta": {"Vzz_1e21_V_per_m2": -5.18, "asymmetry": 0.16, "isotope": "181Ta", "quadrupole_coupling_size_MHz": 397, "highest_NQR_line_MHz": 84.8}, "Ni": {"Vzz_1e21_V_per_m2": -2.83, "asymmetry": 0.07, "isotope": "61Ni", "quadrupole_coupling_size_MHz": 11.1, "highest_NQR_line_MHz": 5.54}, "Pt": {"Vzz_1e21_V_per_m2": -17.7, "asymmetry": 0.05, "Vzz_axis": "along c (along its bonds to Ni and Ta)"}}}, "ground_state": {"method": "r²SCAN", "program": "our DFT code", "energy_above_hull_meV_per_atom": 1, "magnetic_order": "none"}, "notes_on_the_results": {"notes": ["Among the atoms of Pt, Vzz lies along 2 different directions.", "By Löwdin's projections in our DFT code, Pt's d orbitals hold 8.88 electrons, and dxy + dx²−y² − (dxz + dyz)/2 − dz² is +0.08, with z along the axis of Vzz. These counts move charge from anions to cations, so they compare only between sites with like neighbours, and to about 0.03 electron. A positive imbalance makes Vzz more positive, but uneven p orbitals, which aren't counted, often outweigh it.", "The gradient at Pt is what is left of large parts that cancel.", "The gradient at Ni is less sure than the known error says. In our repeats of gradients over 0.3 × 10²¹ V/m² that passed our other checks, our DFT code's and VASP's sizes differed by over a quarter at 17 of 48 sites of Ni, against 4% of the sites of most other elements.", "At Ta and Ni, a coarser mesh of k-points may change the gradient by up to a quarter, or by 0.04 × 10²¹ V/m² where it is small."]}, "run_times": {"this_property": ["Our DFT code, r²SCAN single point with electric field gradients (6 atoms, 4,500 k-points): 4.5 min on 4 vCPUs (Intel Xeon).", "Our DFT code, r²SCAN single point with electric field gradients on a coarser k-mesh as a check (6 atoms, 2,160 k-points): 41 s on 4 vCPUs (AMD EPYC).", "Our DFT code, r²SCAN single point (6 atoms, 972 k-points): 42 s on 4 vCPUs (AMD EPYC).", "Together these used 24 vCPU-minutes."]}}